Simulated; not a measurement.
{"property": "migration barrier of a dopant or an impurity", "host": "Mo", "host_structure": "bcc", "guest": "Mg", "defect": "Mg on a site of Mo, paired with a vacancy of Mo", "definition": "The highest point of the lowest path that was found on which the guest can travel without end in at least one direction, counted from the defect's lowest form (a form is a relaxed local minimum). As for diffusion in equilibrium, the path needn't pass through that form, though a guest that starts there has to get out of it first. Only paths on which the vacancy stays within 4.5 Å of the guest's site count, so the path has any way that the vacancy needs round the guest as well as their exchange. It leaves out the energy to form the vacancy.", "method": "Plane-wave PAW DFT in our DFT code, on the host's r²SCAN lattice, with the supercell fixed and all atoms free. Forms were relaxed from many starts and joined by climbing-image elastic bands, in r²SCAN at 420 eV, in 128 sites with 2×2×2 k-points. In all it took 11 relaxations and 11 bands in r²SCAN. r²SCAN's barrier is from single points on the deciding structures, at 520 eV with 4×4×4 k-points. It has no spin polarisation. There is no zero-point, thermal, spin–orbit or added dispersion term.", "known_errors": "r²SCAN missed 10 measured activation energies of solutes in Cu and Al by 0.23 eV on average (at worst 0.56 too low). No other host was checked. The search can miss a lower form or path. A second one, with other random starts and twice the effort, moved 3 of 97 barriers by over 0.1 eV. VASP, on the same structures, came within 0.02 eV of 18 r²SCAN barriers of closed-shell defects in hosts with a gap, on average, and 0.11 at worst.", "migration_barrier_eV": {"r2SCAN": 1.48}, "r2SCAN_barrier_is_for_travel": "in all three dimensions", "highest_hop_in_which_the_guest_moves": {"top_over_the_lowest_form_eV": {"r2SCAN": 0.65}, "top_over_its_own_lower_end_in_r2SCAN_as_relaxed_eV": 0.64}, "diffusion_by_thermal_vacancies": {"about": "The activation energy is the formation energy, less the binding (positive if they attract), plus the migration barrier, all in r²SCAN.", "r2SCAN_vacancy_formation_eV": 3.07, "r2SCAN_binding_of_the_lowest_pair_eV": 0.16, "r2SCAN_activation_energy_eV": 4.39}, "directions": {"about": "These are r²SCAN's as relaxed, and those by extent count from form A. Directions and planes are in the conventional cell, and stand for their equivalents, which together may span more dimensions than one path does. All but the lowest had a lighter search, and so are upper bounds.", "r2SCAN_barriers_by_extent_of_travel_eV": {"in all three dimensions": 1.4}}, "path": {"about": "Structures and energies here are r²SCAN's as relaxed, before the final single points, and energies count from form A. A letter stands for all of a form's copies by symmetry, and a hop may be taken either way. Up to five of the lowest forms are listed, with those on the path. Other atoms than those named may lie well off their sites.", "forms": {"A": {"r2SCAN_energy_eV": 0.0, "is": "Mg on a site of Mo, with a site of Mo empty 2.7 Å from its own. Nearest to the guest are 10 Mo at 2.74 to 3.03 Å and 3 Mo at 3.23 Å."}, "B": {"r2SCAN_energy_eV": 0.14, "is": "Mg on a site of Mo, with a site of Mo empty 4.5 Å from its own. Nearest to the guest are 8 Mo at 2.78 Å and 6 Mo at 3.11 to 3.13 Å."}, "C": {"r2SCAN_energy_eV": 0.41, "is": "Mg on a site of Mo, with a site of Mo empty 3.1 Å from its own. Nearest to the guest are 8 Mo at 2.78 to 2.79 Å and 5 Mo at 3.11 to 3.14 Å."}}, "hops": [{"hop": 1, "between": ["A", "B"], "largest_moves": "Mo by 2.7 Å", "r2SCAN_energies_along_it_eV": [0.0, 0.48, 1.16, 1.37, 1.4, 1.23, 0.47, 0.14], "is_the_highest": true}, {"hop": 2, "between": ["A", "A"], "largest_moves": "Mg by 2.3 Å", "r2SCAN_energies_along_it_eV": [0.0, 0.16, 0.51, 0.64, 0.5, 0.18, 0.0]}], "a_sequence_of_hops_that_repeats": [1, 1, 2], "at_the_highest_saddle": "Nearest to the guest are 14 Mo at 2.74 to 3.20 Å."}, "r2SCAN_as_relaxed_by_sites_in_the_supercell_eV": {"128": 1.4}, "structures": {"about": "The cells are the host's r²SCAN ones. The atoms are those within 4.5 Å of the guest, in Å from it, as r²SCAN relaxed them. The saddle needn't lie beside the lowest form.", "space_group": "Im-3m (229)", "conventional_cell_ang": [[3.151, 0.0, 0.0], [0.0, 3.151, 0.0], [0.0, 0.0, 3.151]], "supercell_ang": [[0.0, 12.605, 0.0], [12.605, 0.0, 0.0], [0.0, 0.0, -12.605]], "lowest_form": ["Mg 0.00 0.00 0.00", "Mo 1.51 -1.73 -1.51", "Mo 1.51 1.51 1.73", "Mo -1.73 1.51 -1.51", "Mo 1.48 -1.70 1.70", "Mo -1.70 1.48 1.70", "Mo -1.70 -1.70 -1.48", "Mo -1.70 -1.70 1.70", "Mo 3.02 -0.11 0.11", "Mo -0.11 -0.11 -3.02", "Mo -0.11 3.02 0.11", "Mo -0.11 -3.22 0.11", "Mo -0.11 -0.11 3.22", "Mo -3.23 -0.11 0.11", "Mo 3.02 -0.10 -3.02", "Mo 3.02 3.02 0.10", "Mo -0.10 3.02 -3.02", "Mo 3.04 -3.28 0.11", "Mo 3.04 -0.11 3.28", "Mo -0.11 -3.28 -3.05", "Mo -0.11 3.05 3.28", "Mo -3.28 -0.11 -3.05", "Mo -3.28 3.05 0.11"], "highest_saddle": ["Mg 0.00 0.00 0.00", "Mo 1.52 1.52 1.71", "Mo -1.69 1.53 -1.54", "Mo 1.53 -1.69 -1.54", "Mo -1.67 -1.67 -1.52", "Mo -1.70 1.51 1.67", "Mo 1.51 -1.70 1.67", "Mo -1.67 -1.67 1.66", "Mo -0.08 -0.08 -3.06", "Mo 3.08 -0.15 0.10", "Mo -0.15 3.08 0.10", "Mo 2.16 2.16 -0.83", "Mo -0.09 -0.09 3.18", "Mo -3.20 -0.09 0.07", "Mo -0.09 -3.20 0.07", "Mo -0.06 3.05 -3.06", "Mo 3.05 -0.06 -3.06", "Mo -0.09 3.07 3.23", "Mo 3.07 -0.09 3.23", "Mo -3.25 -0.09 -3.09", "Mo -0.09 -3.25 -3.09", "Mo 3.07 -3.28 0.07", "Mo -3.28 3.07 0.07"]}, "warnings_in_any_run_including_those_set_aside": {"cutoff_below_recommended": "The cutoff of 420 eV is below the recommended 500 eV."}, "run_times": ["a stretch of the search, which is many r²SCAN relaxations and elastic bands, in our DFT code, 3 runs (127 atoms): 1,237 to 6,590 s each on 32 vCPUs (AMD EPYC).", "r²SCAN single point, at the higher cutoff and on the finer mesh, in our DFT code, 4 runs (127 atoms): 263 to 303 s each on 16 vCPUs (AMD EPYC).", "r²SCAN single point, at the higher cutoff and on the finer mesh, in our DFT code, 4 runs (127 atoms): 564 to 605 s each on 32 vCPUs (AMD EPYC).", "r²SCAN relaxation and single point of a cell without the pair, in our DFT code, 3 runs (127 to 128 atoms): 394 to 460 s each on 16 vCPUs (AMD EPYC).", "r²SCAN relaxation and single point of a cell without the pair, in our DFT code, 3 runs (127 to 128 atoms): 544 to 641 s each on 32 vCPUs (AMD EPYC)."]}